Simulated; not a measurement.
{"formula": "PbO", "space_group": "P4/nmm", "property": "relaxed structure and ground state", "method": {"name": "revPBE", "program": "dft", "in_general": "The crystal is relaxed with density functional theory in a plane-wave PAW code, using revPBE, a GGA functional, with spin. DFT starts from a learned potential's guess (PET-MAD or PET-OMat) where that lies near the starting structure, and from the starting structure too where the guess goes far. A few collinear magnetic orders are tried wherever a moment survives, and the relaxation keeps the starting symmetry unless such an order lowers it. All this is at 0 K, for perfectly ordered crystals, without zero-point energy, spin–orbit coupling, a Hubbard U or long-range dispersion forces.", "caveats": ["Spin–orbit coupling, which is left out, may narrow this gap. In our tests on 186 insulators with lead, pooled over methods from PBE and r²SCAN to hybrids and G₀W₀, it took 0.3 eV off the gap in the median, and up to 1.4."]}, "caution": "Some of these results are doubtful; see the notes after them.", "structure": {"origin_choice": 2, "cell": {"a": 4.098, "c": 8.657}, "sites": [["Pb", "2c", 0.25, 0.25, 0.1375], ["O", "2a", 0.75, 0.25, 0]], "relaxed_in": "revPBE", "starting_structure": "a measured one from the Crystallography Open Database", "before_relaxation": {"space_group": "P4/nmm", "origin_choice": 2, "cell": {"a": 3.974, "c": 5.022}, "sites": [["Pb", "2c", 0.25, 0.25, 0.2356], ["O", "2a", 0.75, 0.25, 0]]}}, "values": {"volume_Å3_per_atom": 36.35, "density_g_per_cm3": 5.1, "formation_energy_eV_per_atom": -1.02, "band_gap_eV": 2.12, "least_direct_gap_eV": 2.12, "magnetic_order": "none"}, "measured": ["The calculation began from the structure of COD 9012701 (Boher et al., Journal of Solid State Chemistry, 1985, doi:10.1016/0022-4596(85)90197-5)."], "notes_on_the_results": {"notes": ["Relaxed PbO: space group P4/nmm, 4 atoms in the primitive cell, 36.35 Å³ per atom, 5.10 g/cm³", "Neighbours: Pb has 4 O at 2.37 Å [PbO₄, all to one side, with angles of 75 and 120°]. O has 4 Pb at 2.37 Å. The shortest Pb–Pb distance is 3.75 Å.", "The strongest bonds, judged by their lengths, form layers, and the shortest contact between those is Pb–Pb at 6.91 Å.", "DFT ends in this structure from a learned potential's guess, which lay near the starting structure.", "Formation energy: −1.020 eV per atom, from fcc Pb (space group Fm-3m) and O₂ molecules.", "Magnetism: no moments survive from a start with parallel spins.", "Band gap (revPBE): 2.12 eV, direct, at Γ. Spin–orbit coupling, which is left out, may narrow this gap. In our tests on 186 insulators with lead, pooled over methods from PBE and r²SCAN to hybrids and G₀W₀, it took 0.3 eV off the gap in the median, and up to 1.4."], "on_the_method": {"caveats": ["Its layers, chains or molecules are all but unbound in this functional, so its volume probably depends on where the relaxation stopped."]}}, "run_times": {"this_calculation": ["revPBE single point (4 atoms, 96 k-points, spin-polarised): 4 s on 4 vCPUs (Intel Xeon).", "revPBE relaxation, unconverged (4 atoms, 96 k-points, 30 steps): 44 s on 4 vCPUs (AMD EPYC).", "revPBE relaxation, 2 runs (4 atoms, 10 steps): 9 s (64 k-points) and 16 s (294 k-points) on 4 vCPUs (AMD EPYC).", "revPBE single point with band energies, 2 runs (4 atoms, 64 k-points): 1 s (bands at 3 k-points) and 2 s (bands at 63 k-points) on 4 vCPUs (AMD EPYC).", "Together these used 5.1 vCPU-minutes."]}}